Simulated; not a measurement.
{"material": "amorphous Al₅₂Lu₂₁Hf₁₈Si₉ oxide", "nominal_atomic_percent": {"Al": 19.73, "Hf": 6.83, "Lu": 7.97, "O": 62.05, "Si": 3.42}, "how_its_cells_were_made": "The learned potential PET-MAD-S 1.6 cooled 6 melts of about 101 atoms (starting temperature 3300 to 4300 K) at 73 to 95 K/ps, with its pressure corrected to DFT's, to 45% of their starting temperature, and then to 300 K in a few ps. VASP, in r²SCAN+rVV10 without spin, then relaxed each glass's atoms and volume at 0 K. Springs kept the hot anions from pairing. So fast a quench leaves more disorder than a real glass has, and the composition may really crystallise or unmix.", "cell": "Number 1 of 6. One cell's values scatter about the glass's.", "atoms_in_the_cell": {"Al": 20, "Hf": 7, "Lu": 8, "O": 62, "Si": 3}, "structure": {"method": "A learned potential's quench, last relaxed in r²SCAN+rVV10 by our DFT code.", "cubic_cell_side_angstrom": 10.625, "positions_angstrom": {"Al": [[0.15, 5.05, 8.8], [6.1, 8.7, 4.86], [1.55, 9.2, 5.01], [2.88, 0.94, 4.25], [9.24, 9.16, 1.2], [5.7, 3.56, 8.79], [6.12, 4.71, 4.75], [8.18, 6.28, 10.45], [8.2, 2.36, 5.68], [5.54, 9.21, 10.46], [1.44, 2.23, 8.75], [0.61, 2.56, 5.53], [3.35, 6.74, 4.53], [1.91, 7.58, 7.49], [5.12, 2.22, 5.88], [8.65, 3.4, 8.31], [3.04, 4.58, 10.48], [5.03, 6.36, 10.15], [7.15, 1.13, 10.62], [3.29, 0.18, 7.27]], "Hf": [[4.75, 8.12, 7.33], [9.39, 8.28, 9.1], [9.01, 4.0, 3.18], [7.13, 0.52, 3.43], [10.38, 10.45, 6.85], [6.13, 6.47, 2.37], [7.63, 5.94, 6.96]], "Lu": [[8.95, 8.31, 4.18], [1.65, 10.06, 9.74], [4.41, 1.71, 0.79], [0.16, 5.67, 5.67], [7.03, 10.54, 7.24], [3.07, 4.59, 7.17], [3.27, 3.71, 3.38], [3.89, 9.5, 2.32]], "O": [[8.48, 10.01, 2.49], [3.41, 6.26, 0.42], [6.62, 1.4, 5.57], [6.61, 8.25, 6.61], [10.22, 3.8, 4.81], [0.53, 8.58, 8.12], [1.78, 10.46, 6.25], [7.83, 6.9, 8.72], [8.95, 5.66, 1.39], [8.23, 8.04, 0.3], [8.12, 1.96, 7.53], [5.36, 8.11, 1.31], [10.05, 3.19, 1.7], [10.25, 9.56, 10.47], [2.85, 7.4, 2.88], [6.94, 7.56, 3.74], [1.1, 6.09, 1.37], [7.6, 4.07, 5.66], [1.82, 4.12, 9.3], [3.77, 1.39, 2.79], [9.01, 6.84, 5.82], [1.12, 5.96, 7.6], [4.41, 8.02, 5.21], [10.16, 5.87, 3.52], [2.59, 5.14, 5.04], [7.11, 4.84, 3.2], [2.33, 10.0, 3.71], [9.54, 4.7, 7.44], [4.51, 4.77, 9.41], [3.79, 1.12, 5.75], [4.16, 10.29, 0.3], [10.01, 6.34, 9.75], [5.79, 5.76, 6.16], [8.22, 2.24, 3.79], [2.18, 8.59, 0.71], [5.25, 7.86, 9.33], [6.48, 5.83, 0.39], [7.64, 9.81, 5.01], [6.79, 10.26, 9.76], [10.12, 8.02, 2.24], [0.99, 1.81, 10.58], [4.97, 10.18, 7.37], [4.98, 3.37, 4.57], [7.21, 4.38, 8.55], [3.46, 6.62, 7.62], [9.92, 3.51, 9.59], [1.39, 3.05, 7.05], [4.81, 3.14, 7.34], [5.97, 2.31, 9.96], [8.82, 9.58, 7.72], [9.87, 1.45, 5.77], [6.37, 1.1, 1.6], [5.48, 9.94, 3.68], [2.9, 1.18, 8.73], [4.68, 5.73, 3.53], [3.42, 3.63, 1.22], [8.82, 1.51, 0.07], [2.93, 9.06, 8.04], [0.39, 0.83, 8.38], [1.83, 2.34, 4.3], [10.48, 9.33, 5.1], [1.86, 7.57, 5.58]], "Si": [[10.25, 6.42, 2.01], [2.34, 7.15, 1.36], [10.13, 2.43, 0.27]]}}, "density": {"method": "The volume that VASP's r²SCAN+rVV10 gave after the learned potential's quench.", "known_error": "It was 4% from the measured density (root mean square) in 45 oxide glasses and dense films.", "g_per_cm3": 5.9}, "thermal_conductivity": {"method": "Calculated by the harmonic theory of Allen and Feldman, in r²SCAN+rVV10 without spin, by our plane-wave PAW DFT code. That relaxed the cell's atoms again at its volume, to 0.003 eV/Å, and found its force constants by perturbation theory, at 500 eV and Γ. They were interpolated to 4×4×4 wavevectors, with the long-ranged forces of the Born charges. A mode's diffusivity sums its couplings to the others by the heat flux, and we gave that sum's delta function a Gaussian's standard deviation of 1.3 meV, which is four spacings of the lower half of the modes. The modes have Bose–Einstein statistics, and the structure is frozen at every temperature. Anharmonicity, the long free paths of sound waves, any electrons' heat and a film's interfaces are left out.", "known_error": "It usually reads low, and it failed its check on films. For about 55 bulk oxide glasses at room temperature, it gave a median 0.8 of the measured value, and 0.65 to 1.1 for eight in ten. About a quarter of those were measured as diffusivities, which we multiplied by our own heat capacities. For 19 oxide and nitride films the median was 0.8 too, but that range was 0.5 to 1.6, and it predicted the changes between one laboratory's films no better than assuming none. In–Zn and In–Ga–Zn oxides read 0.45 to 0.75, and no oxide of Hf or Zr could be checked. Other temperatures are nearly unchecked, and the cold values can be much lower still, as Si₃N₄'s was at 100 K.", "at_300_k_w_per_m_k": 0.833, "along_x_y_and_z_at_300_k_w_per_m_k": [0.848, 0.892, 0.759], "by_temperature_w_per_m_k": {"100 K": 0.363, "150 K": 0.532, "200 K": 0.663, "250 K": 0.761, "300 K": 0.833, "400 K": 0.927, "500 K": 0.982, "600 K": 1.02}}, "dielectric_response": {"method": "Perturbation theory in r²SCAN+rVV10 by our DFT code, on a shifted 2×2×2 mesh, with the ions' part from the harmonic modes at Γ. One soft mode can dominate that part in a cell.", "known_error": "These weren't themselves checked against measurements. In 356 oxide cells both constants were a median 2% above those of a method in VASP, whose static constant erred by about 25% against measured oxides. That one was 1.6 to 1.8 times too high for five of nine films with much La or Zr, and only 0.4 to 0.6 of the four highest measured constants, those of Nb₂O₅, SrTa₂O₆, LaLuO₃ and a bismuth borate.", "electronic_dielectric_constant": 3.3, "static_dielectric_constant": 12.5, "mean_born_charges_e": {"Al": 2.81, "Hf": 4.59, "Lu": 3.63, "O": -2.06, "Si": 3.37}}, "run_times": ["r²SCAN+rVV10 relaxation, perturbation theory with a field and Allen–Feldman sums in our DFT code (100 atoms): 523 s on 16 vCPUs (AMD EPYC)."]}